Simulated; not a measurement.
{"formula": "Y5Rh2Bi", "space_group": "I4/mcm", "property": "magnetic ground state among collinear orders", "method": {"name": "r²SCAN", "program": "dft", "known_error": "On metals with no moment on V to Ni or in an f shell in our tests, it told rightly whether a magnet has a net moment or is an antiferromagnet in 4 of 7, gave moments to 7 of 18 that have no magnetic order, and made weak magnets' moments several times too large. Its competing phases and elements may have used any of our builds. Put on one zero, their energies agreed within 0.13 meV per atom in nine of ten, but about one magnetic run in fifty ended in another state."}, "notes": ["The moments are spins alone, and a site's is that within a sphere whose radius is about 0.4 of its atom's shortest bond.", "The values with spin–orbit coupling rest on a further run, with no atom moved and the spins started along c. All the others leave it out."], "caution": "Some of these results are doubtful; see the notes after them.", "values": {"magnetic_order": "ferromagnetic", "kind_of_order_is_decided_in_this_method": false, "net_moment_μB_per_formula_unit": 0.42, "magnetisation_T": 0.024, "site_moments_μB": {"Rh": 0.04}, "spin_polarisation_at_fermi_level_percent": -4, "with_spin_orbit": {"net_spin_moment_μB_per_formula_unit": 0.51}, "without_it_on_the_same_k_points": {"net_spin_moment_μB_per_formula_unit": 0.52}, "list_of_orders": [{"order": "parallel spins", "energy_meV_per_magnetic_atom": 0}, {"order": "no moments", "energy_meV_per_magnetic_atom": 4.3}]}, "structure": {"cell": {"a": 7.767, "c": 13.739}, "sites": [["Y", "4c", 0, 0, 0], ["Y", "16l", 0.156, 0.656, 0.1335], ["Rh", "8h", 0.3593, 0.8593, 0], ["Bi", "4a", 0, 0, 0.25]], "relaxed_in": "r²SCAN", "starting_structure": "a calculated one from the Alexandria database"}, "ground_state": {"method": "r²SCAN", "program": "dft", "energy_above_hull_meV_per_atom": 25}, "notes_on_the_results": {"notes": ["By their coarse meshes of k-points, the list's energies can be several meV off.", "The polarisation is averaged over about 0.1 eV, and is negative since it favours the minority spin.", "The magnetic order is undecided, since the lowest states are too close to rank with confidence. One of them has no moments, and the values are for another. DFT often gives a metal weak moments that the real one lacks, so this one's may not be real.", "No state is clearly lower than this one, of those found from seven collinear starts. The list's distances and energies, per Rh, are from rougher runs with fewer k-points, on the structure relaxed from parallel spins. With the two compared states relaxed and with the full k-points, the best other state lies 1.0 meV per Rh higher. Most of the moment lies outside the spheres of the atoms that count as magnetic, so these energies aren't couplings between those atoms' spins. One rougher run, whose opposed spins are slight within the atomic spheres, ended 0.1 meV per Rh below parallel spins, and isn't counted among the other states."]}}